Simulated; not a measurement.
{"formula": "Ti2Ni", "space_group": "Fd-3m", "property": "a calculation that gave no result", "of": {"calculation": "the phonons' Boltzmann equation", "settings": {"functional": "r2SCAN", "temperature": 300, "grain": 100}}, "method": {"name": "the phonons' Boltzmann equation, for the crystal as relaxed in r²SCAN", "program": "dft"}, "caution": "The crystal's structure or ground state is in some doubt; see the notes after the results.", "structure": {"origin_choice": 2, "cell": {"a": 11.24}, "sites": [["Ti", "16c", 0, 0, 0], ["Ti", "48f", 0.4385, 0.125, 0.125], ["Ni", "32e", 0.2165, 0.2165, 0.2165]], "relaxed_in": "r²SCAN", "starting_structure": "a measured one from the Crystallography Open Database"}, "ground_state": {"method": "r²SCAN", "program": "dft", "energy_above_hull_meV_per_atom": 0, "magnetic_order": "ferromagnetic", "kind_of_order_is_decided_in_this_method": false}, "notes_on_the_results": {"notes": ["The conductivity isn't settled, since in 2 of the first 2 pairs of displaced supercells the electrons settled with other magnetic moments than the crystal's at rest. The supercells have other k-points and another smearing than the ground state, which can change a metal's moments too.", "The remaining notes are on the crystal's structure and ground state.", "The magnetic order is undecided, since the lowest states are too close to rank with confidence. DFT often gives a metal weak moments that the real one lacks, so this one's may not be real."]}, "run_times": {"this_calculation": ["Drawing of randomly displaced supercells: 2 s on 4 vCPUs (Intel Xeon).", "r²SCAN single point, 4 runs (spin-polarised): from 5.3 min (72 atoms, 18 k-points) to 9.3 min (120 atoms, 12 k-points) on 16 vCPUs (AMD EPYC), summing to 29 min.", "Together these used 7.8 vCPU-hours."]}}